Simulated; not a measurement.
{"formula": "Mn0.75Fe0.25SiO3", "space_group": "P2_1/c", "property": "random alloy", "of": {"alloy": "Mn1-xFexSiO3", "x": 0.25}, "method": {"name": "r²SCAN+U (U = 1.7 eV on Mn and 2.5 eV on Fe) on a special quasirandom cell of 80 atoms, at 0 K and without the entropy of mixing; the gap is HSE06's without spin–orbit coupling, from that cell's highest filled level to its lowest empty one", "program": "The DFT code, and icet 4.0 for the arrangement", "known_error": "In our tests on 44 magnetic insulators of 3d metals, HSE06 missed the measured gap, mostly an edge of absorption, by 0.7 eV on average, and was usually too wide."}, "notes": ["The gap is that of one small arrangement, whose outermost levels may lie on a few atoms, so it can differ in a larger cell.", "In our tests two codes' mixing energies differed by up to 1.3 meV per atom, which here would be 0.03 eV in the interaction parameter.", "r²SCAN+U can choose the wrong magnetic order for an end member, or give one to a crystal that really has none.", "The cell holds only 4 Fe atoms, so it is a rough stand-in for a random alloy.", "The distances are means over each shared site's 4 or 6 nearest atoms.", "Fe is spread evenly over 2 kinds of site, though real atoms may prefer one.", "The formation energy is relative to Mn's fitted energy, Fe's fitted energy, diamond Si and O₂'s fitted energy."], "structure": {"cell": {"a": 9.581, "b": 9.206, "c": 5.3, "beta": 103.01}, "sites": [[{"Mn": 0.75, "Fe": 0.25}, "4e", 0.2467, 0.0122, 0.4758], [{"Mn": 0.75, "Fe": 0.25}, "4e", 0.2491, 0.6501, 0.4813], ["Si", "4e", 0.0517, 0.1656, 0.8041], ["Si", "4e", 0.4551, 0.1626, 0.2434], ["O", "4e", 0.1027, 0.2099, 0.1151], ["O", "4e", 0.122, 0.6607, 0.7679], ["O", "4e", 0.131, 0.0188, 0.7533], ["O", "4e", 0.3716, 0.6616, 0.1916], ["O", "4e", 0.3789, 0.0066, 0.2171], ["O", "4e", 0.3964, 0.2384, 0.483]], "relaxed_in": "r²SCAN+U", "starting_structure": "one between the relaxed MnSiO3 and FeSiO3, both begun in the structure of MnSiO3, which is a measured one from the Crystallography Open Database"}, "values": {"band_gap_eV": 3.37, "mixing_energy_meV_per_atom": 1.2, "interaction_parameter_eV_per_shared_site": 0.032, "formation_energy_eV_per_atom": -2.649, "net_spin_moment_μB_per_atom": 0.0, "mean_sizes_of_spin_moments_in_atomic_spheres_μB": {"Mn": 4.17, "Fe": 3.42}, "density_g_per_cm3": 3.83, "volume_Å3_per_atom": 11.39, "volume_above_vegards_law_percent": 0.0, "mean_nearest_neighbour_distances_Å": {"Mn–O": 2.15, "Fe–O": 2.12}}, "ground_state": {"method": "r²SCAN+U", "program": "dft", "energy_above_hull_meV_per_atom": 4}, "notes_on_the_results": {"notes": ["The cell's spins were started in the antiferromagnetic order that was found for MnSiO3, with its ions' orbitals filled as in the end members. No other start was tried, so a lower state may exist, and a real alloy's spins may be disordered. The mixing energy is taken from each end member's own lowest state, which for FeSiO3 is antiferromagnetic.", "The search for the arrangement kept half of the Fe atoms on the sites of each direction of spin, as a random alloy has them on average. The cell is partly ordered, since its pairs' correlations miss a random alloy's by up to 0.75, so its mixing energy may differ from a random alloy's.", "The structure is the supercell's average, in MnSiO3's symmetry, and the atoms lie up to 0.08 Å from its sites. A learned potential took the relaxation's first steps, and DFT finished it."]}, "run_times": {"this_property": ["The learned potential PET-OMat, first guess at the structure, which DFT may not use, 2 runs (40 atoms): 10 to 13 s each on 4 vCPUs (Intel Xeon).", "r²SCAN+U single point, 4 runs (40 atoms, spin-polarised): from 31 s (20 k-points) to 4.6 min (84 k-points) on 4 vCPUs, summing to 9.0 min.", "r²SCAN+U single point, 58 runs (spin-polarised): from 8 s (40 atoms, 24 k-points, light settings) to 13 min (80 atoms, 4×4×4 k-mesh) on 16 vCPUs, summing to 31 min.", "r²SCAN+U relaxation, 3 runs (40 atoms, spin-polarised): from 51 s (16 k-points, 6 steps) to 5.4 min (24 k-points, 9 steps) on 4 vCPUs, summing to 7.3 min.", "r²SCAN+U relaxation, 3 runs (spin-polarised): from 31 s (40 atoms, 24 k-points, 7 steps) to 8.8 min (80 atoms, 18 k-points, 7 steps) on 16 vCPUs, summing to 11 min.", "r²SCAN+U single point with band energies, 3 runs (spin-polarised): from 84 s (40 atoms, 84 k-points, bands at 67 k-points) to 10 min (80 atoms, 4×4×4 k-mesh, bands at 23 k-points) on 16 vCPUs, summing to 22 min.", "r²SCAN+U single point with band energies (40 atoms, 84 k-points, bands at 21 k-points, spin-polarised): 7.5 min on 4 vCPUs (Intel Xeon Platinum 8259CL).", "r²SCAN+U single point with band energies (40 atoms, 84 k-points, bands at 10 k-points, spin-polarised): 5 s on one H100 GPU.", "r²SCAN+U single point, 60 runs (spin-polarised): from 11 s (40 atoms, 24 k-points, light settings) to 5.1 min (40 atoms, 84 k-points) on 16 vCPUs, summing to 45 min.", "r²SCAN+U single point, 3 runs (40 atoms, light settings): from 21 s (24 k-points) to 81 s (12 k-points, spin-polarised) on 4 vCPUs (Intel Xeon), summing to 2.3 min.", "r²SCAN+U search for the lowest filling of the orbitals, 2 runs (40 atoms, 6 k-points, spin-polarised, light settings): 1.8 to 6.0 min each on 4 vCPUs (Intel Xeon).", "r²SCAN+U relaxation (40 atoms, 24 k-points, spin-polarised, 7 steps): 25 s on 16 vCPUs (AMD EPYC).", "r²SCAN+U single point with band energies, 2 runs (40 atoms, 84 k-points, spin-polarised): 2.1 min (bands at 10 k-points) and 2.8 min (bands at 66 k-points) on 16 vCPUs (Intel Xeon).", "The learned potential PET-OMat, relaxations of the shaken end members, with the choice of their supercell (80 atoms): 79 s on 4 vCPUs (Intel Xeon).", "icet and the learned potential PET-OMat, search for a special quasirandom structure, and its relaxation to start DFT from, 2 runs (80 atoms): 52 to 90 s each on 4 vCPUs.", "HSE06 single point with band energies (80 atoms, 8 k-points, bands at 2 k-points, spin-polarised): 11 min on 32 vCPUs (Intel Xeon).", "Together these used 39 vCPU-hours and 5 s of an H100.", "Its runs, timed or not, include those on its pure end members."]}}